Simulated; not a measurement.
{"material": "Zn0.67Mg0.33O with Be on 4.17% of the cation sites, stress-free", "wanted": "its permittivity, stiffness and piezoelectric constants", "series": ["Zn0.67Mg0.33O with 2 X on cation sites, in a cell of 48 formula units, stress-free: the element X changes", "Zn0.67Mg0.33O with n Be on cation sites, in a cell of 48 formula units, stress-free: the number n changes"], "method": "Plane-wave PAW DFT in our DFT code, at 0 K, in a neutral periodic cell of 48 formula units, Zn30Mg16Be2O48, with a smooth cutoff centred at 570 eV (510 in HSE06). Structures were searched with the learned potential PET-MAD, and relaxed on the forces of r²SCAN+rVV10. The cations are in one fixed quasi-random arrangement. The cell's a and c are relaxed, and it keeps its hexagonal shape. Values in r²SCAN, PBEsol, LDA and HSE06 are each relaxed again in that functional, on its own lattice. Gaps are between the last filled and the first empty level on four k-points that include Γ, after a search for lower electronic states. Optical permittivities and Born charges are by perturbation theory, on k-points that our DFT code refines. The ions' harmonic response, the stiffness and the Berry phases are by finite differences on a shifted 2×2×2 k-mesh, and in HSE06 on those four points.", "definitions": "Permittivities are relative and at fixed strain, stiffnesses are at fixed field, and piezoelectric constants are the proper ones. All are those of one domain, with no part from moving walls, hopping defects or a change of phase. Axis 3 is c, from a cation to the anion that it bonds along c, and the tensors are averaged about it. d33f = e33/C33 and e31f = e31 − e33·C13/C33 are a clamped film's, kt² = e33²/(e33² + ε₀·ε33·C33), and the sound speed is the longitudinal one at open circuit. The effective polar frequency is that at which one vibration with all the Born charges' strength would give the ions' part of the permittivity. The shifts are means along axis 3, for a field or a strain along it, and linearity is tested only there. Coordinations are Hoppe's effective ones.", "known_errors": ["Mean errors of r²SCAN+rVV10 against measurements at room temperature, with marks that were set beforehand: undoped wurtzites' stiffness, 5% on 15 values (mark 10%); undoped wurtzites' piezoelectric constants, 17% on 6 values (mark 20%); undoped wurtzites' static permittivity, 8% on 5 values (mark 15%); d33 in wurtzite alloys other than AlScN, 57% on 4 values (mark 30%), which misses; their gain in d33, 37% on 6 changes with doping (mark 50%); wurtzites' optical permittivity, 12% on 11 values (mark 10%) and 37% on 5 changes with doping (mark 50%), which misses.", "For ZnO and its alloys alone, the sizes were off by these amounts: static permittivity +12 to +18% (2 values); constants e +9 to +43% (3 values); constants d +71 to +122% (2 values); stiffness −19 to +14% (5 values); optical permittivity +13 to +20% (7 values).", "Most alloys' measured values are films' or resonators', and laboratories differ by up to about half, so that error may not all be the method's. Strained films, GaN's piezoelectric constants and hosts other than AlN, GaN and ZnO weren't checked against measurements.", "Against denser k-meshes, in three alloys, the semilocal permittivities, stiffnesses and e33 moved by 0.2% at most, and the shears' e by under 2%.", "In 8 polar cells VASP, along our DFT code's patterns of shifts, differed on average by 12.6% in the ions' part of ε33, 1.2% in e33 and 0.3% in C33.", "In 12 nitride alloys, the standard deviation between two or three quasi-random arrangements was 0 to 8% in e33, 1 to 12% in d33f and 0 to 5% in ε33."], "phases": {"wurtzite": {"static_permittivity_33": {"r²SCAN+rVV10": 8.23, "r²SCAN": 8.33, "PBEsol": 8.98, "LDA": 8.45, "HSE06": 8.11}, "static_permittivity_11": {"r²SCAN+rVV10": 7.31, "r²SCAN": 7.39, "PBEsol": 7.99, "LDA": 7.57, "HSE06": 7.14}, "optical_permittivity_33": {"r²SCAN+rVV10": 3.67, "r²SCAN": 3.65, "PBEsol": 4.1, "LDA": 4.01, "HSE06": 3.37}, "optical_permittivity_11": {"r²SCAN+rVV10": 3.61, "r²SCAN": 3.58, "PBEsol": 4.02, "LDA": 3.93, "HSE06": 3.31}, "e33_C_per_m2": {"r²SCAN+rVV10": 1.44, "r²SCAN": 1.38, "PBEsol": 1.37, "LDA": 1.44, "HSE06": 1.31}, "e31_C_per_m2": {"r²SCAN+rVV10": -0.65, "r²SCAN": -0.62, "PBEsol": -0.63, "LDA": -0.67, "HSE06": -0.58}, "e15_C_per_m2": {"r²SCAN+rVV10": -0.48, "r²SCAN": -0.45, "PBEsol": -0.46, "LDA": -0.49, "HSE06": -0.42}, "d33_pm_per_V": {"r²SCAN+rVV10": 14.4, "r²SCAN": 13.3, "PBEsol": 14.0, "LDA": 14.0, "HSE06": 11.9}, "d31_pm_per_V": {"r²SCAN+rVV10": -6.7, "r²SCAN": -6.2, "PBEsol": -6.5, "LDA": -6.6, "HSE06": -5.4}, "d15_pm_per_V": {"r²SCAN+rVV10": -10.6, "r²SCAN": -9.9, "PBEsol": -10.9, "LDA": -11.2, "HSE06": -8.5}, "d33f_pm_per_V": {"r²SCAN+rVV10": 7.14, "r²SCAN": 6.85, "PBEsol": 7.05, "LDA": 6.82, "HSE06": 6.47}, "e31f_C_per_m2": {"r²SCAN+rVV10": -1.44, "r²SCAN": -1.35, "PBEsol": -1.36, "LDA": -1.45, "HSE06": -1.23}, "thickness_coupling_kt2_percent": {"r²SCAN+rVV10": 12.4, "r²SCAN": 11.4, "PBEsol": 10.9, "LDA": 11.6, "HSE06": 10.5}, "C33_GPa": {"r²SCAN+rVV10": 202, "r²SCAN": 201, "PBEsol": 194, "LDA": 211, "HSE06": 202}, "C11_GPa": {"r²SCAN+rVV10": 212, "r²SCAN": 211, "PBEsol": 201, "LDA": 217, "HSE06": 213}, "C12_GPa": {"r²SCAN+rVV10": 124, "r²SCAN": 119, "PBEsol": 115, "LDA": 128, "HSE06": 114}, "C13_GPa": {"r²SCAN+rVV10": 110, "r²SCAN": 106, "PBEsol": 103, "LDA": 115, "HSE06": 101}, "C44_GPa": {"r²SCAN+rVV10": 45, "r²SCAN": 46, "PBEsol": 42, "LDA": 44, "HSE06": 49}, "sound_speed_along_c_km_per_s": {"r²SCAN+rVV10": 6.97, "r²SCAN": 6.96, "PBEsol": 6.82, "LDA": 7.0, "HSE06": 6.96}, "gap_eV": {"r²SCAN+rVV10": 2.14, "r²SCAN": 2.17, "PBEsol": 1.58, "LDA": 1.7, "HSE06": 3.4}, "lattice_constants_A": {"r²SCAN+rVV10": [3.215, 5.122], "r²SCAN": [3.224, 5.137], "PBEsol": [3.221, 5.143], "LDA": [3.182, 5.083], "HSE06": [3.231, 5.144]}, "what_explains_them_in_r²SCAN+rVV10": {"c_over_a": 1.593, "mean_u": 0.3831, "least_and_most_buckling_of_a_column_A": [0.57, 0.75], "volume_per_cation_site_A3": 22.93, "density_g_per_cm3": 4.732, "by_element": {"Zn": {"coordination": 4.0, "bond_A": 1.97, "bader_charge_e": 1.28, "born_charge_11_33_e": [2.0, 2.05], "shift_against_O_pm_per_MV_per_cm": 0.3, "shift_against_O_pm_per_percent_of_strain": 1.35}, "Mg": {"coordination": 4.0, "bond_A": 1.959, "bader_charge_e": 1.73, "born_charge_11_33_e": [1.89, 1.97], "shift_against_O_pm_per_MV_per_cm": 0.26, "shift_against_O_pm_per_percent_of_strain": 1.49}, "Be": {"coordination": 4.0, "bond_A": 1.705, "bader_charge_e": 1.77, "born_charge_11_33_e": [1.94, 1.96], "shift_against_O_pm_per_MV_per_cm": 0.23, "shift_against_O_pm_per_percent_of_strain": 0.26}, "O": {"coordination": 3.9, "bond_A": 1.946, "bader_charge_e": -1.45, "born_charge_11_33_e": [-1.96, -2.02]}}, "effective_polar_frequency_11_33_per_cm": [450, 417], "ions'_part_of_the_permittivity_33": {"linear": 4.56, "between fields of ±1 MV/cm": 4.56}, "with_the_ions_clamped": {"e33_C_per_m2": -0.48, "C33_GPa": 300}, "ions'_part_of_e33_C_per_m2": {"linear": 1.92, "between strains of ±0.5%": 1.92}}}}, "changes": {"from": "ZnO with Mg on 33.3% of the cation sites, stress-free", "the wurtzite phase's static permittivity along c": {"r²SCAN+rVV10": 0.01, "r²SCAN": 0.01, "PBEsol": -0.04, "LDA": -0.04, "HSE06": 0.05, "methods_agree_on_the_sign": "too close to tell"}, "the wurtzite phase's e33, in C/m²": {"r²SCAN+rVV10": -0.01, "r²SCAN": -0.01, "PBEsol": -0.01, "LDA": -0.01, "HSE06": 0.0, "methods_agree_on_the_sign": "too close to tell"}, "the wurtzite phase's d33 with its plane clamped, in pm/V": {"r²SCAN+rVV10": -0.21, "r²SCAN": -0.19, "PBEsol": -0.21, "LDA": -0.2, "HSE06": -0.18, "methods_agree_on_the_sign": "yes"}, "the wurtzite phase's thickness coupling kt², in %": {"r²SCAN+rVV10": -0.4, "r²SCAN": -0.3, "PBEsol": -0.3, "LDA": -0.3, "HSE06": -0.4, "methods_agree_on_the_sign": "yes"}, "the wurtzite phase's C33, in GPa": {"r²SCAN+rVV10": 5, "r²SCAN": 4, "PBEsol": 4, "LDA": 5, "HSE06": 4, "methods_agree_on_the_sign": "yes"}}, "r²SCAN+rVV10_structure_of_the_wurtzite_phase": {"cell_A": [[9.646, 0.0, 0.0], [0.0, 11.139, 0.0], [0.0, 0.0, 10.243]], "fractional_positions": {"Zn": "0.0001 0.0011 0.9967; 0.1688 0.2502 0.0007; 0.9979 0.1677 0.2493; 0.9995 0.0016 0.5001; 0.1654 0.2535 0.4990; 0.9959 0.1749 0.7485; 0.1619 0.4187 0.7507; 0.1608 0.9101 0.2506; 0.9956 0.5013 0.5025; 0.9964 0.6608 0.7486; 0.1629 0.9127 0.7497; 0.3306 0.1661 0.2514; 0.5031 0.4162 0.2527; 0.5013 0.2485 0.5003; 0.3364 0.5005 0.0024; 0.5003 0.7506 0.9999; 0.5022 0.9175 0.2511; 0.5006 0.7480 0.5010; 0.5018 0.9151 0.7503; 0.8329 0.2556 0.9931; 0.6724 0.1667 0.2497; 0.6687 0.9993 0.5013; 0.8332 0.2555 0.5076; 0.6707 0.1738 0.7506; 0.6686 0.4974 0.9937; 0.8378 0.9092 0.2491; 0.6724 0.4984 0.5085; 0.8363 0.7455 0.4923; 0.6726 0.6619 0.7512; 0.8347 0.9151 0.7502", "Mg": "0.1617 0.4242 0.2489; 0.9966 0.5022 0.9971; 0.1604 0.7474 0.0064; 0.1595 0.7470 0.4919; 0.3310 0.9988 0.0001; 0.4991 0.2510 0.0013; 0.3318 0.9979 0.5000; 0.3321 0.1649 0.7497; 0.5050 0.4172 0.7475; 0.3304 0.6684 0.2500; 0.3331 0.5004 0.5007; 0.3305 0.6670 0.7519; 0.6694 0.0008 0.9981; 0.8359 0.4232 0.2482; 0.8385 0.7486 0.0043; 0.6712 0.6654 0.2480", "Be": "0.9981 0.6636 0.2503; 0.8335 0.4186 0.7534", "O": "0.9996 0.0009 0.1900; 0.1650 0.2551 0.1937; 0.9970 0.1691 0.4427; 0.1648 0.4206 0.4410; 0.9987 0.0051 0.6931; 0.1676 0.2517 0.6915; 0.0004 0.1683 0.9407; 0.1654 0.4191 0.9447; 0.9979 0.5196 0.1918; 0.1462 0.7372 0.2003; 0.9984 0.6621 0.4171; 0.1650 0.9154 0.4424; 0.9790 0.4892 0.6968; 0.1623 0.7452 0.6848; 0.9995 0.6664 0.9378; 0.1662 0.9126 0.9431; 0.3297 0.9964 0.1925; 0.5006 0.2479 0.1929; 0.3323 0.1655 0.4440; 0.5024 0.4178 0.4472; 0.3319 0.9972 0.6919; 0.4986 0.2498 0.6931; 0.3344 0.1652 0.9414; 0.4997 0.4160 0.9384; 0.3346 0.5006 0.1956; 0.5013 0.7491 0.1935; 0.3313 0.6669 0.4414; 0.5005 0.9165 0.4438; 0.3338 0.5004 0.6924; 0.5025 0.7453 0.6947; 0.3296 0.6691 0.9446; 0.5005 0.9186 0.9431; 0.6715 0.9978 0.1903; 0.8354 0.2570 0.1863; 0.6707 0.1672 0.4428; 0.8334 0.4171 0.4363; 0.6689 0.0042 0.6944; 0.8327 0.2743 0.7006; 0.6660 0.1679 0.9431; 0.8358 0.4194 0.9183; 0.6678 0.4996 0.1863; 0.8532 0.7373 0.1977; 0.6661 0.6630 0.4398; 0.8343 0.9150 0.4409; 0.6880 0.4894 0.7018; 0.8343 0.7496 0.6850; 0.6701 0.6682 0.9447; 0.8337 0.9137 0.9429"}}, "run_times": ["one phase's search with PET-MAD, and its r²SCAN+rVV10 relaxations in our DFT code, 2 runs (96 atoms): 98 to 211 s each on 8 vCPUs (Intel Xeon).", "r²SCAN+rVV10 relaxations and responses to fields and strains, for 1 phase, in our DFT code (96 atoms): 7,666 s on 16 vCPUs (Intel Xeon).", "the phases relaxed again in r²SCAN, in our DFT code, with steps from PET-MAD (96 atoms): 53 s on 8 vCPUs (Intel Xeon).", "r²SCAN relaxations and responses to fields and strains, for 1 phase, in our DFT code (96 atoms): 3,025 s on 16 vCPUs (Intel Xeon 6975P-C).", "the phases relaxed again in PBEsol, in our DFT code, with steps from PET-MAD (96 atoms): 85 s on 8 vCPUs (Intel Xeon).", "PBEsol relaxations and responses to fields and strains, for 1 phase, in our DFT code (96 atoms): 1,738 s on 16 vCPUs (AMD EPYC 9R45).", "the phases relaxed again in LDA, in our DFT code, with steps from PET-MAD (96 atoms): 50 s on 8 vCPUs (Intel Xeon).", "LDA relaxations and responses to fields and strains, for 1 phase, in our DFT code (96 atoms): 8,313 s on 16 vCPUs (Intel Xeon).", "HSE06 relaxations and responses to fields and strains, for 1 phase, in our DFT code (96 atoms): 209 s on one H100."]}